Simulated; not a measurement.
{"formula": "KGaGeSe3", "space_group": "Cmcm", "property": "spin–orbit splittings at the band edges", "method": {"name": "r²SCAN with spin–orbit coupling", "program": "dft", "known_error": "In our tests on 11 semiconductors with no atom heavier than tellurium, r²SCAN's split-off energies were typically 5% under the measured ones (in Carrier and Wei, arXiv:cond-mat/0403409), while its gaps are usually too narrow, and its spin splittings have had only one test against measurement (Sakano et al., arXiv:1205.3005)."}, "notes": ["The bands, and so the gap, were made self-consistent with spin–orbit coupling, with no atom moved.", "The crystal has an inversion, which with time reversal keeps every level twofold, so no band's spins are split.", "Coordinates of k are in the reciprocal axes of the conventional cell."], "caution": "The crystal's structure or ground state is in some doubt; see the notes after the results.", "values": {"r²SCAN_gap_without_the_coupling_eV": 0.58, "r²SCAN_gap_with_the_coupling_eV": 0.57, "valence_top_at": "near k = (0.22, 0, 0)", "conduction_bottom_at": "zone-boundary point k = (0, 1, 0)", "valence_spin_splitting_meV": 0, "valence_spin_splitting_coefficient_α_eV_Å": 0, "conduction_spin_splitting_meV": 0, "conduction_spin_splitting_coefficient_α_eV_Å": 0}, "structure": {"cell": {"a": 4.027, "b": 14.556, "c": 10.687}, "sites": [["K", "4c", 0, 0.259, 0.25], ["Ga", "4c", 0, 0.5452, 0.25], ["Ge", "4a", 0, 0, 0], ["Se", "4c", 0, 0.9415, 0.25], ["Se", "8f", 0, 0.3705, 0.5615]], "relaxed_in": "r²SCAN+rVV10", "starting_structure": "a calculated one from the Open Quantum Materials Database"}, "ground_state": {"method": "r²SCAN+rVV10", "program": "dft", "energy_above_hull_meV_per_atom": 86, "magnetic_order": "none"}, "notes_on_the_results": {"notes": ["Without the coupling, neither edge is a threefold level that lies clear of the other bands, so no split-off energy is given.", "The remaining notes are on the crystal's structure and ground state.", "At its size, the gap in r²SCAN+rVV10 is typically 20 to 40% too narrow, by our tests, and can be under half the real one."]}, "run_times": {"this_property": ["r²SCAN single point, 2 runs (12 atoms): 18 s (144 k-points) and 20 s (48 k-points) on 4 vCPUs (Intel Xeon).", "r²SCAN single point with band energies (12 atoms, 96 k-points, bands at 100 k-points): 19 s on 16 vCPUs (Intel Xeon).", "r²SCAN single point with band energies, 2 runs (12 atoms, 96 k-points): 19 s (bands at 7 k-points) and 28 s (bands at 21 k-points) on 4 vCPUs (Intel Xeon).", "r²SCAN+SOC single point with band energies (12 atoms, 81 k-points, with a search for the band edges over many further k-points): 33 s on 16 vCPUs (Intel Xeon).", "Together these used 20 vCPU-minutes."]}}